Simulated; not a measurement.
{"formula": "Rb3Ho2TmO6", "space_group": "C2/m", "property": "effective masses", "method": {"name": "r²SCAN without spin–orbit coupling or phonons, as the bare bands' conductivity masses, averaged over each edge's carriers at 300 K", "program": "Our DFT code and BoltzTraP2 26.3.1", "known_error": "We have no test with 4f electrons in the core, and in our tests against HSE06 with spin–orbit coupling, r²SCAN's mean masses were 8% off for the electrons of 12 semiconductors and 13% off for the holes of nine, which were mostly too light."}, "notes": ["A carrier's mass is the harmonic mean over directions.", "The distance to the next band is the least at one k-point, among the states within 0.1 eV of the edge.", "Real 4f levels, which are left out, can lie within the gap, and then take the place of a band edge.", "Coordinates of k are in the reciprocal axes of the conventional cell.", "The remaining notes are on the crystal's structure and ground state.", "Ho and Tm are calculated as trivalent, with their 4f electrons held in the core, so those moments and levels are left out. Their PAW files are pslibrary's, regenerated with an added f projector that was set by agreement with VASP.", "Tm's empty 4f level may really lie below the conduction band, and narrow the gap.", "The gap in r²SCAN is usually too narrow, unless a real 4f level lies inside it."], "values": {"electron_mass_mₑ": 0.57, "electron_masses_by_direction_mₑ": {"along a": 0.54, "along b": 0.54, "normal to the ab plane": 0.65}, "electron_density_of_states_mass_mₑ": 1.3, "effective_density_of_conduction_states_at_300_K_per_cm3": 3.7e+19, "conduction_bottom_at": "zone-boundary point k = (0, 1, 0)", "distance_to_the_next_conduction_band_eV": 0.93, "hole_mass_mₑ": 2.2, "hole_masses_by_direction_mₑ": {"along a": 1.9, "along b": 2.0, "normal to the ab plane": 3.5}, "hole_density_of_states_mass_mₑ": 6.7, "effective_density_of_valence_states_at_300_K_per_cm3": 4.4e+20, "valence_top_at": "Γ", "distance_to_the_next_valence_band_eV": 0.0}, "structure": {"cell": {"a": 5.961, "b": 10.324, "c": 6.792, "beta": 107.01}, "sites": [["Rb", "2a", 0, 0, 0], ["Rb", "4g", 0, 0.3335, 0], ["Ho", "4h", 0, 0.1667, 0.5], ["Tm", "2d", 0, 0.5, 0.5], ["O", "4i", 0.2277, 0, 0.6743], ["O", "8j", 0.2233, 0.3348, 0.6743]], "relaxed_in": "r²SCAN", "starting_structure": "a calculated one from the Alexandria database"}, "ground_state": {"method": "r²SCAN", "program": "our DFT code", "energy_above_hull_meV_per_atom": 2, "magnetic_order_without_4f_moments": "none"}, "notes_on_the_results": {"notes": ["Two bands meet at the valence top, to within 5 meV."]}, "run_times": {"this_property": ["Our DFT code, r²SCAN single point with band energies, 5 runs (12 atoms, 48 k-points): from 7 s (bands at 88 k-points) to 18 s (bands at 320 k-points) on 16 vCPUs (Intel Xeon), summing to 61 s.", "BoltzTraP2, band interpolation and Boltzmann transport (12 atoms, 8 bands, 587 irreducible k-points): 9 s on 4 vCPUs (AMD EPYC).", "Together these used 17 vCPU-minutes."]}}